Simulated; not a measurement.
{"formula": "LiScGeS3", "space_group": "P2_1/m", "property": "Bader charges", "method": {"name": "r²SCAN+rVV10, with Bader's analysis of the density", "program": "our DFT code", "known_error": "In our tests on over 100 crystals, our DFT code's and VASP's mean charges of an element differed by 0.01 e in the median, and by about 0.3 e at most, in perchlorates, where our DFT code's match a calculation with all the electrons."}, "notes": ["Sites are numbered by element in the order of the structure's list, and are given only where an element's atoms differ by 0.05 e or more.", "A Bader charge is not an oxidation state: in a salt it's usually smaller, and in an alloy it also counts how the atoms share the space.", "Our own script averages the atoms' charges, and gives any maximum of the density on a bond between two like atoms of a non-metal or metalloid to those atoms.", "The remaining notes are on the crystal's structure and ground state.", "The gap in r²SCAN+rVV10 is typically 20 to 30% too narrow, by our tests."], "caution": "The crystal's structure or ground state is in some doubt; see the notes after the results.", "values": {"mean_charges_e": {"Li": 0.9, "Sc": 1.84, "Ge": 0.84, "S": -1.2}, "charges_of_unlike_sites_e": {"S1": -1.39, "S2": -1.21, "S3": -0.98}, "mean_basin_volumes_Å3": {"Li": 3.7, "Sc": 9.8, "Ge": 18.5, "S": 28.5}}, "structure": {"cell": {"a": 6.168, "b": 3.635, "c": 10.685, "beta": 101.45}, "sites": [["Li", "2e", 0.0472, 0.25, 0.1538], ["Sc", "2e", 0.547, 0.25, 0.1496], ["Ge", "2e", 0.3631, 0.25, 0.5681], ["S", "2e", 0.2383, 0.25, 0.947], ["S", "2e", 0.6601, 0.25, 0.7517], ["S", "2e", 0.8373, 0.25, 0.3567]], "relaxed_in": "r²SCAN+rVV10", "starting_structure": "a calculated one from the Open Quantum Materials Database"}, "ground_state": {"method": "r²SCAN+rVV10", "program": "our DFT code", "energy_above_hull_meV_per_atom": 37, "magnetic_order": "none"}, "notes_on_the_results": {"notes": ["The remaining notes are on the crystal's structure and ground state.", "The crystal's relaxation moved far from the starting structure."]}, "run_times": {"this_property": ["Our DFT code, r²SCAN+rVV10 single point with Bader charges (12 atoms, 180 k-points): 13 s on 16 vCPUs (Intel Xeon)."]}}